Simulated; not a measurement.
{"formula": "BaRuO3", "space_group": "R-3m", "property": "the optical frequencies, with the atoms that move in each", "method": {"name": "lattice dynamics at Γ, starting from the crystal as relaxed in r²SCAN+rVV10", "program": "our DFT code", "run_in": "r²SCAN+rVV10", "as_run": ["Our DFT code calculated the vibrations at Γ from displacements in r²SCAN+rVV10, for the relaxed crystal, in its magnetic order and averaged over that order's domains."], "in_general": "The harmonic frequencies at the zone centre of the primitive cell are calculated in the ground state's own method and magnetic order, for a metal or an insulator. They leave out the longitudinal shift, anharmonicity and the rest of the zone, so they can't show that a crystal is stable. Against 15 or more crystals' measurements, r²SCAN's and HSE06's highest frequency was typically 2 or 3% off, more if soft. Our DFT code gives the force constants, or VASP the forces on displaced atoms, from which our own scripts take them. The scripts impose the crystal's symmetry and the acoustic sum rule, and find the modes.", "caveats": ["The ground state's runs didn't search the filling of the open d or f shell, so a state of lower energy, perhaps with a gap, may have been missed."]}, "notes": ["Our DFT code calculated the vibrations at Γ from displacements in r²SCAN+rVV10, for the relaxed crystal, in its magnetic order and averaged over that order's domains."], "values": {"lowest_optical_vibration_at_Γ_in_cm⁻¹": 71, "highest_vibration_at_Γ_without_the_longitudinal_shift_in_cm⁻¹": 643}, "structure": {"cell": {"a": 5.741, "c": 21.471}, "sites": [["Ba", "3a", 0, 0, 0], ["Ba", "6c", 0, 0, 0.2177], ["Ru", "3b", 0, 0, 0.5], ["Ru", "6c", 0, 0, 0.3833], ["O", "9e", 0.5, 0, 0], ["O", "18h", 0.1573, 0.8427, 0.5584]], "relaxed_in": "r²SCAN+rVV10", "starting_structure": "a calculated one from the Materials Project"}, "notes_on_the_results": {"notes": ["Optical vibrations at Γ in cm⁻¹, each with the element that has the largest share of its kinetic energy: 71 (×2, 51% O), 77 (66% Ba), 89 (99% Ba), 90 (86% Ba), 106 (×2, 97% Ba), 121 (×2, 67% Ba), 128 (×2, 55% Ba), 168 (100% O), 177 (82% Ru), 203 (100% O), 208 (×2, 59% Ru), 227 (×2, 57% Ru), 290 (84% Ru), 294 (×2, 73% O), 309 (100% O), 310 (×2, 91% O), 310 (88% O), 343 (×2, 91% O), 402 (×2, 100% O), 413 (×2, 94% O), 432 (79% O), 504 (86% O), 535 (×2, 87% O), 553 (×2, 78% O), 598 (84% O), 627 (×2, 98% O), 627 (98% O), 643 (98% O).", "Each element's frequency in cm⁻¹, if one of its atoms moved in every primitive cell, all in step, with the other atoms held, as a root mean square over sites and directions: Ba 98, Ru 280 and O 419. The root mean square of all the frequencies at Γ, with the three acoustic ones as zero, is 350 cm⁻¹."]}, "run_times": {"this_calculation": ["Our DFT code, r²SCAN+rVV10 finite-difference Γ-point phonons with their ground state (15 atoms, 486 k-points, spin-polarised): 60 min on 16 vCPUs (Intel Xeon)."]}}